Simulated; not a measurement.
{"title": "The residual resistivity of Ni2Si (δ phase) with vacancies on sites of Ni, 6.2 for each 100 of all its sites, which is 9% of its Ni sites", "composition, at.%": {"Si": 35.6, "Ni": 64.4}, "the perfect crystal": "Ni2Si (δ phase), Pnma (62)", "series": ["The residual resistivity of Ni2Si (δ phase) with vacancies on sites of Ni", "The residual resistivity of Ni2Si (δ phase) with defects, about 6 for each 100 of all the crystal's sites", "The residual resistivity of silicides with vacancies on sites of the other element, about 6 for each 100 of all the crystal's sites"], "method": "The Kubo–Greenwood formula, summed by our own script on the levels and velocities of plane-wave PAW DFT in VASP 6.6.1, in r²SCAN, PBEsol and LDA, all on structures that PBEsol relaxed at 400 eV on 2×2×2 k-points. Each method has one self-consistent run on each cell, on 8 other inequivalent k-points, at 400 eV, with a Gaussian smearing of 0.1 eV and the PBE PAW datasets Si and Ni. These cells have no spin, since PBEsol, begun with parallel moments, had kept none over 0.15 μB by the end of its relaxation, though its iterations can lose weak ones. A periodic cell conducts perfectly by itself, so each one's conductivity, as a mean over directions, was summed with an added scattering rate η of 0.1 to 0.5 eV (a Lorentzian's half width), and fitted to 1/(ρ + aη) + cη. The result is the cells' mean ρ, and the extrapolation is our own. The atoms are at rest, so it leaves out phonons, as well as grain boundaries, surfaces, spin–orbit coupling and localisation beyond the cell.", "structures found by": "Three supercells of different shapes each had 64 Si and 128 Ni sites. In each, 12 random Ni atoms were taken out. Each cell was shaken and relaxed on the learned potential PET-MAD, and PBEsol then relaxed its atoms and its cell. The disorder is frozen in, and wasn't annealed. We didn't calculate whether the crystal would hold so much, or would hold it in this form, so a real film may instead have other defects, clusters or a second phase.", "our tests": "We compared about 680 of our results with about 3 defects for each 100 sites, in PBEsol, with the dilute limit by another method and program, which they needn't match exactly. In hosts with ample carriers, about 530 defects with no spin gave a median of 0.99 times that limit, with four fifths between 0.78 and 1.22 times, and all between 0.3 and 2.5. Another 70 weak scatterers, whose limit is under 5 µΩ·cm, gave 0.8 to 2.3 times, and 34 that were run with spin 0.2 to 1.9. In semimetals and other hosts with few carriers, 46 gave 0.1 to 3.3 times. That leaves out the cases that we call unresolved and ten whose guests lay in another place, and no larger amount was compared. The functionals share these errors, so their spread is no bound on them.", "lab check": "This method narrowly passed its lab check on crystals. r²SCAN (or PBEsol, for three with moments) was off by a factor of 1.32 on average, where our limit for passing is 1.35, against the measured residual resistivities of 21 crystals with 2 to 26% of vacancies or solutes. It gave 0.6 to 1.3 times the measured value, but 3.5 times for one nitride whose perfect crystal is unstable. It put in the right order all ten pairs that differ only in amount, and whose measured values differ by over 20%. None had interstitials or exchanged atoms, and none was of NiAl, TiN, Ru, Mo, Rh or Ir.", "results": {"r²SCAN": {"the residual resistivity, in µΩ·cm": 58.5, "the same from each cell alone, µΩ·cm": [57.3, 55.6, 62.7], "the same from η of 0.2 to 0.6 eV, µΩ·cm": 64.5, "the same for the perfect crystal, which should give zero, µΩ·cm": 4.4, "states at the Fermi level, per eV and atom": 0.42, "the perfect crystal's states there": 0.46}, "PBEsol": {"the residual resistivity, in µΩ·cm": 57.0, "the same from each cell alone, µΩ·cm": [55.6, 54.5, 60.8], "the same from η of 0.2 to 0.6 eV, µΩ·cm": 63.0, "the same for the perfect crystal, which should give zero, µΩ·cm": 4.8, "states at the Fermi level, per eV and atom": 0.44, "the perfect crystal's states there": 0.49}, "LDA": {"the residual resistivity, in µΩ·cm": 55.7, "the same from each cell alone, µΩ·cm": [54.4, 52.9, 59.7], "the same from η of 0.2 to 0.6 eV, µΩ·cm": 61.6, "the same for the perfect crystal, which should give zero, µΩ·cm": 4.8, "states at the Fermi level, per eV and atom": 0.44, "the perfect crystal's states there": 0.49}}, "the methods' range, as % of their mean": 5, "the resistivity over the number of defects for each 100 of all the sites, µΩ·cm": {"r²SCAN": 9.4, "PBEsol": 9.1, "LDA": 8.9}, "each element's rough share of the states at the Fermi level within the atoms' spheres, in r²SCAN, %": {"Si": 8, "Ni": 92}, "the relaxed cells, in PBEsol": {"density, g/cm³": 7.21, "the perfect crystal's density, g/cm³": 7.61, "swelling over the perfect crystal with as many sites, % by volume (unsure by 0.5 points or more)": -2.4, "the largest principal strain of any cell against the perfect crystal, at equal volumes, % (unsure by up to 2 points)": 0.6, "rms move of the atoms from their sites, Å": 0.11, "shortest and typical distance from an atom of the first element to the nearest of the second, Å": {"Si–Si": [2.76, 3.04], "Si–Ni": [2.21, 2.27], "Ni–Ni": [2.42, 2.5]}}, "the first cell": {"vectors, Å": [[-9.748, -3.685, -6.952], [-9.695, 3.678, 6.882], [-0.021, 11.044, -6.916]], "atoms, Å": [["Si", -10.69, 0.89, 0.71], ["Si", -3.93, 10.14, -7.69], ["Si", -13.2, 11.98, -4.3], ["Si", -11.12, 2.77, 4.18], ["Si", -10.6, 4.59, 0.64], ["Si", -3.9, 2.84, -0.67], ["Si", -13.14, 4.62, 2.61], ["Si", -1.42, 2.76, -2.69], ["Si", -10.76, 8.17, -6.26], ["Si", -3.89, 6.45, -7.66], ["Si", -13.2, 8.28, -4.3], ["Si", -11.16, 10.11, -2.71], ["Si", -6.14, 0.93, -6.22], ["Si", -8.7, 2.87, -0.78], ["Si", -8.39, 0.96, -4.46], ["Si", -6.38, 2.7, -2.68], ["Si", -5.82, 0.91, 0.77], ["Si", -8.7, 13.82, -0.83], ["Si", -8.29, 11.92, -4.29], ["Si", -15.78, -0.95, -2.79], ["Si", -5.86, 4.6, -6.12], ["Si", -8.74, 6.33, -0.85], ["Si", -8.38, 4.71, -4.09], ["Si", -6.28, 6.54, -2.78], ["Si", -6.09, 4.61, 0.74], ["Si", -8.72, -0.83, -7.64], ["Si", -8.27, 4.6, 2.54], ["Si", -16.01, 2.76, -2.76], ["Si", -5.86, 8.24, -6.0], ["Si", -8.75, 10.11, -0.77], ["Si", -8.34, 8.13, -4.1], ["Si", -6.19, 9.99, -2.76], ["Si", -15.65, 4.61, -6.2], ["Si", -8.71, 2.66, -7.6], ["Si", -17.94, 4.69, -4.29], ["Si", -16.06, 6.43, -2.77], ["Si", -15.64, 8.27, -6.19], ["Si", -8.73, 6.43, -7.68], ["Si", -17.98, 8.2, -4.29], ["Si", -6.33, 6.47, -9.61], ["Si", -10.79, -2.77, -6.15], ["Si", -13.58, 10.13, -7.87], ["Si", -13.13, 8.45, -11.13], ["Si", -11.12, -0.9, -2.76], ["Si", -10.69, 8.29, 0.74], ["Si", -3.8, 6.32, -0.66], ["Si", -3.36, 4.66, -4.23], ["Si", -1.52, 6.42, -2.75], ["Si", -10.95, 0.93, -6.22], ["Si", -13.49, 2.77, -0.89], ["Si", -13.12, 0.73, -4.29], ["Si", -11.23, 2.82, -2.77], ["Si", -1.06, 8.28, -6.1], ["Si", -13.41, 6.42, -7.7], ["Si", -3.53, 8.24, -4.17], ["Si", -11.15, 6.43, -9.51], ["Si", -10.78, 4.77, -6.34], ["Si", -13.52, 6.41, -0.87], ["Si", -13.14, 4.58, -4.24], ["Si", -11.13, 6.38, -2.82], ["Si", -15.57, 0.93, 0.71], ["Si", -8.7, 10.13, -7.74], ["Si", -8.38, 8.3, -11.18], ["Si", -6.4, -0.8, -2.68], ["Ni", -9.93, 11.96, -1.48], ["Ni", -14.37, 2.83, 1.32], ["Ni", -12.37, 11.98, -2.05], ["Ni", -11.93, 2.75, 1.95], ["Ni", -10.56, 11.95, -3.93], ["Ni", -4.08, -0.89, -3.07], ["Ni", -12.98, 0.91, 0.34], ["Ni", -1.65, 10.13, -7.33], ["Ni", -9.88, 4.62, 5.42], ["Ni", -4.67, 2.69, -5.53], ["Ni", -2.65, 0.93, -2.02], ["Ni", -11.93, 6.47, 1.94], ["Ni", -10.53, 4.61, 2.95], ["Ni", -4.05, 2.79, -3.03], ["Ni", -12.86, 4.6, 0.31], ["Ni", -1.63, 2.73, -0.4], ["Ni", -9.91, 8.25, -1.55], ["Ni", -14.4, 10.13, -5.52], ["Ni", -12.34, 8.23, -2.08], ["Ni", -11.97, 10.14, -4.96], ["Ni", -10.62, 8.28, -3.97], ["Ni", -13.74, 10.13, -3.07], ["Ni", -13.02, 8.32, -6.56], ["Ni", -11.33, 10.13, -0.4], ["Ni", -5.13, 0.93, -1.52], ["Ni", -9.6, 2.76, -5.5], ["Ni", -7.14, 2.8, -4.92], ["Ni", -5.72, 0.94, -3.97], ["Ni", -8.87, 2.75, -3.08], ["Ni", -6.42, 2.75, -0.41], ["Ni", -14.78, 8.25, -8.41], ["Ni", -9.47, 2.75, 1.4], ["Ni", -7.46, 11.95, -2.06], ["Ni", -7.05, 2.73, 2.01], ["Ni", -5.68, 11.87, -3.89], ["Ni", -8.86, 2.75, 3.82], ["Ni", -8.08, 0.95, 0.32], ["Ni", -16.17, 10.12, -7.44], ["Ni", -5.1, 4.61, -1.41], ["Ni", -9.49, 6.43, -5.34], ["Ni", -7.51, 4.6, -1.93], ["Ni", -7.07, 6.41, -4.91], ["Ni", -5.69, 4.6, -3.84], ["Ni", -8.18, 4.6, -6.47], ["Ni", -6.49, 6.47, -0.49], ["Ni", -14.77, 0.9, -1.56], ["Ni", -9.48, 6.4, 1.43], ["Ni", -17.19, 0.86, -2.13], ["Ni", -7.1, 6.47, 1.97], ["Ni", -15.42, 0.92, -4.0], ["Ni", -8.82, 6.46, 3.87], ["Ni", -16.17, 2.73, -0.51], ["Ni", -5.05, 8.29, -1.53], ["Ni", -9.53, 10.11, -5.52], ["Ni", -7.49, 8.29, -1.99], ["Ni", -7.12, 10.01, -4.89], ["Ni", -8.89, 10.09, -3.06], ["Ni", -8.15, 8.25, -6.46], ["Ni", -6.49, 10.12, -0.44], ["Ni", -14.75, 4.58, -1.49], ["Ni", -9.49, 10.13, 1.49], ["Ni", -17.24, 4.61, -1.95], ["Ni", -15.44, 4.62, -3.92], ["Ni", -8.94, 2.74, -9.91], ["Ni", -8.19, 8.23, 0.38], ["Ni", -6.45, 2.81, -7.38], ["Ni", -14.76, 8.3, -1.5], ["Ni", -9.57, 6.46, -12.42], ["Ni", -7.51, 4.59, -8.95], ["Ni", -16.83, 10.13, -4.97], ["Ni", -15.47, 8.28, -3.93], ["Ni", -8.9, 6.44, -9.97], ["Ni", -17.89, 8.29, -6.57], ["Ni", -6.46, 6.45, -7.32], ["Ni", -9.93, 8.26, -8.39], ["Ni", -4.57, 2.76, 1.62], ["Ni", -12.35, 8.33, -8.96], ["Ni", -10.65, 8.27, -10.81], ["Ni", -3.32, 0.94, 0.44], ["Ni", -11.31, 10.1, -7.4], ["Ni", -9.99, 0.9, -8.38], ["Ni", -4.6, 6.43, -5.38], ["Ni", -2.66, 4.57, -1.86], ["Ni", -10.54, 8.29, 3.0], ["Ni", -4.0, 6.38, -2.94], ["Ni", -12.96, 8.25, 0.37], ["Ni", -11.28, 2.81, -7.4], ["Ni", -9.86, 0.94, -1.53], ["Ni", -14.47, 2.72, -5.54], ["Ni", -12.35, 0.89, -2.1], ["Ni", -12.06, 2.65, -5.02], ["Ni", -10.63, 0.93, -3.96], ["Ni", -13.74, 2.7, -3.15], ["Ni", -11.24, 2.74, -0.48], ["Ni", -9.91, 4.62, -8.42], ["Ni", -4.68, 10.09, -5.4], ["Ni", -12.36, 4.6, -8.95], ["Ni", -2.26, 10.11, -4.87], ["Ni", -10.58, 4.59, -10.8], ["Ni", -3.93, 10.17, -3.0], ["Ni", -3.32, 8.3, -6.46], ["Ni", -9.99, 4.6, -1.69], ["Ni", -14.44, 6.44, -5.55], ["Ni", -11.97, 6.45, -5.1], ["Ni", -10.69, 4.57, -4.07], ["Ni", -13.77, 6.43, -3.13], ["Ni", -13.06, 4.54, -6.52], ["Ni", -11.23, 6.44, -0.51], ["Ni", -5.11, 8.28, -8.36], ["Ni", -9.63, -0.9, -5.51], ["Ni", -7.53, 8.33, -8.95], ["Ni", -7.14, -0.87, -4.96], ["Ni", -15.46, 12.02, -3.93], ["Ni", -8.86, -0.84, -3.11], ["Ni", -17.84, 0.94, 0.34], ["Ni", -6.45, 10.08, -7.3]]}, "run_times": ["relaxations with the learned potential PET-MAD, and not DFT, 4 runs (180 to 192 atoms): 56 to 111 s each on 4 vCPUs (AMD EPYC).", "PBEsol test for moments, in VASP, 4 runs (180 to 192 atoms): 972 to 2,063 s each on 32 vCPUs (AMD EPYC, Intel Xeon).", "PBEsol relaxation, in VASP, 4 runs (180 to 192 atoms): 1,919 to 2,672 s each on 32 vCPUs (AMD EPYC).", "r²SCAN single point with optical matrix elements, in VASP, 6 runs (180 to 192 atoms): 2,034 to 3,365 s each on 32 vCPUs (AMD EPYC, Intel Xeon).", "PBEsol single point with optical matrix elements, in VASP, 6 runs (180 to 192 atoms): 1,201 to 2,019 s each on 32 vCPUs (AMD EPYC).", "LDA single point with optical matrix elements, in VASP, 6 runs (180 to 192 atoms): 1,294 to 2,052 s each on 32 vCPUs (AMD EPYC, Intel Xeon)."]}